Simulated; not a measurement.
{"formula": "Bi2I4O13", "space_group": "P2_12_12_1", "property": "relaxed structure and ground state", "method": {"name": "HSEsol", "program": "dft", "in_general": "The crystal is relaxed with density functional theory in a plane-wave PAW code, using HSEsol, a hybrid of PBEsol with a quarter of exact exchange at short range, with spin. DFT starts from a learned potential's guess (PET-MAD or PET-OMat) where that lies near the starting structure, and from the starting structure too where the guess goes far. A few collinear magnetic orders are tried wherever a moment survives, and the relaxation keeps the starting symmetry unless such an order lowers it. All this is at 0 K, for perfectly ordered crystals, without zero-point energy, spin–orbit coupling, a Hubbard U or long-range dispersion forces. Here r²SCAN relaxes each crystal first and searches its magnetic orders. HSEsol then relaxes it again on a coarser k-mesh, and its energy is corrected to the usual mesh by the change that r²SCAN shows between the two. In HSE06, where we tested it, that leaves an error of about 2 meV per atom in an insulator, and up to 20 in a metal. Where both functionals give a crystal no moments and a gap of over 0.15 eV, and r²SCAN shows that the coarser mesh displaces its structure, that is corrected in the same way.", "caveats": ["Spin–orbit coupling, which is left out, may narrow this gap. In our tests on 266 insulators with bismuth, pooled over methods from PBE and r²SCAN to hybrids and G₀W₀, it took 0.45 eV off the gap in the median, and up to 1.7.", "HSEsol keeps HSE06's screening length, which HSE06's authors chose partly by its agreement with 13 solids' measured band gaps, and this crystal may have been among them."]}, "values": {"volume_Å3_per_atom": 15.27, "density_g_per_cm3": 6.49, "formation_energy_eV_per_atom": -0.552, "band_gap_eV": 4.45, "least_direct_gap_eV": 4.45, "magnetic_order": "none"}, "structure": {"cell": {"a": 5.686, "b": 12.229, "c": 16.692}, "sites": [["Bi", "4a", 0.2136, 0.1532, 0.1741], ["Bi", "4a", 0.2342, 0.5128, 0.2027], ["I", "4a", 0.0661, 0.141, 0.9691], ["I", "4a", 0.1193, 0.5495, 0.9288], ["I", "4a", 0.1828, 0.8286, 0.2365], ["I", "4a", 0.2366, 0.8325, 0.9114], ["O", "4a", 0.0222, 0.0723, 0.3975], ["O", "4a", 0.0338, 0.5072, 0.5595], ["O", "4a", 0.0386, 0.6311, 0.4265], ["O", "4a", 0.0577, 0.1697, 0.5553], ["O", "4a", 0.0789, 0.5366, 0.8215], ["O", "4a", 0.0973, 0.947, 0.5493], ["O", "4a", 0.0898, 0.3304, 0.2035], ["O", "4a", 0.0906, 0.846, 0.8152], ["O", "4a", 0.1052, 0.2922, 0.3905], ["O", "4a", 0.091, 0.9829, 0.2247], ["O", "4a", 0.1092, 0.1526, 0.8157], ["O", "4a", 0.1316, 0.668, 0.2629], ["O", "4a", 0.1882, 0.7183, 0.5602]], "relaxed_in": "HSEsol", "starting_structure": "a measured one from the Crystallography Open Database", "before_relaxation": {"space_group": "P2_12_12_1", "cell": {"a": 5.683, "b": 12.394, "c": 16.849}, "sites": [["Bi", "4a", 0.216, 0.1559, 0.175], ["Bi", "4a", 0.2277, 0.5123, 0.2027], ["I", "4a", 0.0604, 0.1405, 0.97], ["I", "4a", 0.1202, 0.547, 0.9276], ["I", "4a", 0.1887, 0.8279, 0.2353], ["I", "4a", 0.236, 0.8325, 0.9115], ["O", "4a", 0.0286, 0.0683, 0.3987], ["O", "4a", 0.0369, 0.5066, 0.5579], ["O", "4a", 0.0416, 0.632, 0.4238], ["O", "4a", 0.0634, 0.1642, 0.5576], ["O", "4a", 0.0818, 0.537, 0.8196], ["O", "4a", 0.0861, 0.9418, 0.5498], ["O", "4a", 0.0867, 0.3312, 0.2025], ["O", "4a", 0.0867, 0.8439, 0.8164], ["O", "4a", 0.0963, 0.2881, 0.3918], ["O", "4a", 0.0968, 0.9816, 0.2249], ["O", "4a", 0.1012, 0.1552, 0.8149], ["O", "4a", 0.1296, 0.6646, 0.2623], ["O", "4a", 0.1964, 0.7158, 0.5593]]}}, "measured": ["Measured at 163 K: a = 5.683 Å, b = 12.394 Å and c = 16.849 Å (Cao et al., Inorganic Chemistry, 2011; COD 4327180). The relaxed volume is 2.2% smaller. In the measured cell, the relaxed fractional coordinates put every atom within 0.10 Å of its measured place."], "notes_on_the_results": {"notes": ["Relaxed Bi₂I₄O₁₃: space group P2_12_12_1, 76 atoms in the primitive cell, 15.27 Å³ per atom, 6.49 g/cm³", "Neighbours: Bi1 has 7 O at 2.22 to 2.64 Å [1 more O at 3.12 Å]. Bi2 has 8 O (5 at 2.23 to 2.38 and 3 at 2.68 to 2.96 Å). I1, I2 and I4 have 3 O at 1.79 to 1.85 Å [IO₃ trigonal pyramid]. I3 has 4 O at 1.79 to 2.03 Å. O1, O3 and O5 have 1 I at 1.81 to 1.85 Å and 1 Bi at 2.22 to 2.33 Å (I–O–Bi 120 to 144°). O2, O6 and O11 have 1 I at 1.79 to 1.80 Å and 1 Bi at 2.64 to 2.96 Å (I–O–Bi 116 to 119°). O4 and O9 have 1 I at 1.80 Å. O7, O10 and O12 have 1 I at 1.85 to 2.03 Å and 2 Bi at 2.23 to 2.38 Å. O8 has 1 I at 1.82 Å and 2 Bi at 2.61 and 2.68 Å. O13 has 1 I at 1.80 Å and 1 Bi at 2.53 Å (I–O–Bi 135°). The shortest Bi–Bi distance is 3.70 Å.", "Formation energy: −0.552 eV per atom, from rhombohedral Bi (space group R-3m), solid I₂ (space group Cmce) and O₂ molecules.", "Magnetism: no moments.", "r²SCAN had relaxed the crystal to 15.92 Å³ per atom.", "Band gap (HSEsol): 4.45 eV, direct, at Γ. Spin–orbit coupling, which is left out, may narrow this gap. In our tests on 266 insulators with bismuth, pooled over methods from PBE and r²SCAN to hybrids and G₀W₀, it took 0.45 eV off the gap in the median, and up to 1.7. On this structure r²SCAN's gap is 3.67 eV, and direct."]}, "run_times": {"this_calculation": ["The learned potential PET-MAD, first guess at the structure, which DFT may not use (76 atoms): 23 s on 4 vCPUs (AMD EPYC).", "r²SCAN single point, 3 runs (76 atoms): from 40 s (8 k-points, spin-polarised) to 82 s (40 k-points) on 16 vCPUs (AMD EPYC), summing to 3.2 min.", "r²SCAN single point (76 atoms, 4 k-points): 2.4 min on 4 vCPUs (Intel Xeon).", "r²SCAN relaxation (76 atoms, 8 k-points, 11 steps): 4.5 min on 16 vCPUs (AMD EPYC).", "HSEsol relaxation (76 atoms, 4 k-points, 8 steps): 26 min on 32 vCPUs (AMD EPYC).", "r²SCAN single point with band energies, 2 runs (76 atoms, 8 k-points): 33 s (bands at 10 k-points) and 2.5 min (bands at 26 k-points) on 16 vCPUs.", "HSEsol single point with band energies (76 atoms, 4 k-points, bands at 2 k-points): 5.8 min on 32 vCPUs (AMD EPYC).", "Together these used 20 vCPU-hours."]}}